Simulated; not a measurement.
{"formula": "Sc3Al2", "space_group": "P4_2/mnm", "property": "altermagnetism and spin splitting", "method": {"name": "r²SCAN", "program": "dft", "known_error": "Its classing of a given order agreed with a second analysis for all 137 antiferromagnets in our tests, so it is as sure as the calculated order and structure."}, "caution": "Some of these results are doubtful; see the notes after them.", "structure": {"cell": {"a": 7.726, "c": 7.105}, "sites": [["Sc", "4d", 0, 0.5, 0.25], ["Sc", "4f", 0.1508, 0.1508, 0], ["Sc", "4g", 0.299, 0.701, 0], ["Al", "8j", 0.3777, 0.3777, 0.2029]], "relaxed_in": "r²SCAN", "starting_structure": "a calculated one from the Alexandria database"}, "values": {"is_altermagnet": false, "largest_spin_moment_within_a_sphere_μB": 0.24, "best_other_order_less_best_altermagnet_meV_per_magnetic_atom": -0.9}, "ground_state": {"method": "r²SCAN", "program": "dft", "energy_above_hull_meV_per_atom": 32, "magnetic_order": "antiferromagnetic"}, "notes_on_the_results": {"notes": ["In the calculated order, spins are parallel out to 3.30 Å, and opposed in half of the Sc2–Sc3 pairs at 3.59 Å and in none at 3.66 Å. An element's sites are numbered as they come in the structure. The real crystal's pattern can be another.", "It isn't an altermagnet, since a translation takes one spin's atoms to the other's, which makes the two spins' bands the same at every k-point. Of the orders that were searched, the best altermagnet lies within 4 meV per magnetic atom of it, which is too close to rank. That compares the best order of each sort on the structure and k-points of the search's rougher runs, and so leaves out what each gains by relaxing.", "The remaining notes are on the crystal's structure and ground state.", "Learned potentials relaxed some other structures of this formula and put them higher, and DFT didn't calculate them, so one may still be lower.", "DFT often gives a metal weak moments that the real one lacks, so this one's may not be real."]}}